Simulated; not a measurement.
{"formula": "Y2NiGeO6", "space_group": "P2_1/c", "property": "magnetic ground state among collinear orders", "method": {"name": "r²SCAN+U (U = 2.4 eV on Ni)", "program": "dft", "known_error": "On oxides and halides with a U in our tests, it told rightly whether a magnet has a net moment or is an antiferromagnet in 158 of 184, missed measured ordered moments by 0.3 μB on average, and gave an order to 10 of 11 that really have none. Its competing phases and elements may have used one too. Put on one zero, their energies agreed within 0.13 meV per atom in nine of ten, but about one magnetic run in fifty ended in another state."}, "notes": ["The moments are spins alone, and a site's is that within a sphere whose radius is about 0.4 of its atom's shortest bond.", "A label such as O1 counts that element's sites, in the structure's order.", "In our tests on oxides of divalent Mn or Ni, the gap in r²SCAN with a U was mostly too narrow, by up to 1.8 eV."], "caution": "Some of these results are doubtful; see the notes after them.", "values": {"magnetic_order": "antiferromagnetic", "kind_of_order_is_decided_in_this_method": true, "net_moment_μB_per_formula_unit": 0.0, "site_moments_μB": {"Ni": [1.69, -1.69], "O1": [0.03, -0.03], "O2": [0.03, -0.03], "O3": [0.03, -0.03]}, "list_of_orders": [{"order": "the ground state's order (spins opposed in all of the Ni–Ni pairs at 5.24 Å, half at 5.34 Å and all at 5.55 Å)", "energy_meV_per_magnetic_atom": -2.3}, {"order": "spins opposed in none of the Ni–Ni pairs at 5.24 Å, all at 5.34 Å and none at 5.55 Å", "energy_meV_per_magnetic_atom": -2.0}, {"order": "spins opposed in none of the Ni–Ni pairs at 5.24 Å, half at 5.34 Å and all at 5.55 Å", "energy_meV_per_magnetic_atom": -1.9}, {"order": "spins opposed in all of the Ni–Ni pairs at 5.24 Å, none at 5.34 Å and none at 5.55 Å", "energy_meV_per_magnetic_atom": -1.6}, {"order": "parallel spins", "energy_meV_per_magnetic_atom": 0}]}, "structure": {"cell": {"a": 5.244, "b": 5.552, "c": 9.119, "beta": 124.53}, "sites": [["Y", "4e", 0.2302, 0.0696, 0.7492], ["Ni", "2a", 0, 0, 0], ["Ge", "2d", 0.5, 0, 0.5], ["O", "4e", 0.1539, 0.1842, 0.4486], ["O", "4e", 0.262, 0.7097, 0.4423], ["O", "4e", 0.3683, 0.0366, 0.2607]], "relaxed_in": "r²SCAN+U (U = 2.4 eV on Ni)", "starting_structure": "a calculated one from the Open Quantum Materials Database"}, "ground_state": {"method": "r²SCAN+U", "program": "dft", "energy_above_hull_meV_per_atom": 0}, "notes_on_the_results": {"notes": ["By their coarse meshes of k-points, the list's energies can be several meV off.", "Spins are opposed in all of the Ni–Ni pairs at 5.24 Å and in half at 5.34 Å. The spins form alternating (1 1 −1) layers, 3.8 Å apart.", "This is the lowest state found from nine collinear starts. The list's distances and energies, per Ni, are from rougher runs with fewer k-points, on the structure relaxed from parallel spins. With the full k-points, and relaxed only where that promised a gain, this state lies 2.3 meV per Ni below parallel spins. Relaxing this order promised next to no gain, so its structure is the one to which the parallel start relaxed. The list leaves out further states, from −1.2 up."]}}